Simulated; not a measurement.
{"material": "amorphous Y₉₀Hf₁₀ oxide", "nominal_atomic_percent": {"Hf": 3.92, "O": 60.78, "Y": 35.29}, "how_its_cells_were_made": "The learned potential PET-MAD-S 1.6 cooled 6 melts of about 102 atoms (starting temperature 3700 to 3900 K) at 83 to 740 K/ps, with its pressure corrected to DFT's, to 45% of their starting temperature, and then to 300 K in a few ps. VASP, in r²SCAN+rVV10 without spin, then relaxed each glass's atoms and volume at 0 K. Springs kept the hot anions from pairing. So fast a quench leaves more disorder than a real glass has, and the composition may really crystallise or unmix.", "cell": "Number 1 of 6. One cell's values scatter about the glass's.", "atoms_in_the_cell": {"Hf": 4, "O": 62, "Y": 36}, "structure": {"method": "A learned potential's quench, last relaxed in r²SCAN+rVV10 by our DFT code.", "cubic_cell_side_angstrom": 11.286, "positions_angstrom": {"Hf": [[7.03, 2.48, 3.6], [2.29, 0.56, 8.03], [1.74, 7.57, 6.07], [1.72, 2.39, 1.35]], "O": [[6.51, 10.38, 6.83], [9.16, 9.52, 3.64], [2.78, 5.82, 5.93], [9.03, 1.08, 6.4], [8.54, 3.16, 1.95], [0.49, 6.78, 4.59], [6.1, 1.42, 4.96], [1.2, 10.19, 8.04], [4.28, 6.45, 3.12], [3.03, 8.01, 7.7], [1.69, 6.34, 1.45], [0.33, 0.85, 0.91], [0.66, 9.42, 2.23], [5.56, 8.38, 8.68], [7.08, 10.97, 10.15], [4.29, 0.06, 0.34], [5.8, 7.31, 6.13], [9.03, 9.54, 6.37], [8.93, 5.29, 10.27], [0.67, 3.33, 11.01], [7.41, 7.26, 3.62], [2.66, 3.62, 2.98], [8.64, 8.02, 9.19], [3.5, 9.43, 2.45], [6.57, 5.78, 8.73], [5.94, 8.39, 0.64], [9.07, 2.4, 10.43], [6.03, 4.23, 3.36], [0.37, 6.55, 10.29], [2.93, 0.31, 5.99], [10.2, 5.72, 2.14], [6.19, 10.0, 3.53], [3.0, 8.79, 10.8], [0.29, 3.47, 5.12], [3.21, 3.12, 5.66], [2.53, 0.8, 2.64], [8.54, 1.04, 3.47], [8.92, 7.95, 0.65], [8.84, 6.75, 6.53], [0.52, 1.57, 7.61], [2.9, 5.3, 8.77], [0.51, 9.26, 5.44], [3.28, 3.08, 0.27], [0.18, 3.29, 2.27], [8.44, 3.86, 4.62], [0.13, 9.38, 10.82], [9.78, 11.24, 8.92], [0.09, 0.65, 4.24], [4.16, 11.08, 8.62], [8.69, 10.77, 1.06], [3.3, 8.76, 5.17], [6.03, 1.72, 2.07], [3.28, 2.42, 8.24], [0.01, 4.3, 8.11], [6.29, 2.11, 8.36], [6.08, 2.85, 10.94], [6.92, 5.39, 0.88], [2.0, 0.76, 10.1], [4.15, 5.74, 0.04], [0.34, 7.35, 7.48], [5.38, 4.4, 6.4], [8.55, 4.13, 7.59]], "Y": [[2.0, 4.11, 7.28], [1.93, 10.04, 3.97], [4.13, 4.74, 4.52], [4.68, 0.02, 2.46], [11.13, 7.55, 0.94], [7.25, 6.89, 10.63], [7.62, 1.38, 0.5], [9.95, 7.99, 5.04], [1.97, 10.46, 0.55], [5.23, 8.05, 4.15], [2.13, 5.09, 10.72], [7.64, 8.95, 2.1], [1.9, 1.96, 4.54], [8.0, 5.42, 2.68], [9.25, 9.71, 10.43], [7.38, 5.2, 6.16], [3.71, 7.47, 1.25], [10.06, 2.59, 3.7], [5.13, 4.17, 1.17], [4.35, 1.74, 10.1], [7.77, 10.88, 4.98], [1.41, 8.32, 9.23], [10.17, 2.99, 6.81], [10.36, 10.93, 2.48], [4.6, 6.35, 7.88], [5.14, 9.73, 10.33], [9.98, 4.1, 0.45], [10.76, 10.83, 6.79], [11.14, 1.44, 9.97], [4.39, 9.62, 7.01], [4.91, 2.22, 6.68], [7.39, 3.85, 9.42], [0.93, 5.24, 3.2], [10.07, 6.09, 8.5], [7.68, 0.48, 8.18], [7.45, 8.3, 7.41]]}}, "density": {"method": "The volume that VASP's r²SCAN+rVV10 gave after the learned potential's quench.", "known_error": "It was 4% from the measured density (root mean square) in 45 oxide glasses and dense films.", "g_per_cm3": 5.67}, "thermal_conductivity": {"method": "Calculated by the harmonic theory of Allen and Feldman, in r²SCAN+rVV10 without spin, by our plane-wave PAW DFT code. That relaxed the cell's atoms again at its volume, to 0.003 eV/Å, and found its force constants by perturbation theory, at 500 eV and Γ. They were interpolated to 4×4×4 wavevectors, with the long-ranged forces of the Born charges. A mode's diffusivity sums its couplings to the others by the heat flux, and we gave that sum's delta function a Gaussian's standard deviation of 0.98 meV, which is four spacings of the lower half of the modes. The modes have Bose–Einstein statistics, and the structure is frozen at every temperature. Anharmonicity, the long free paths of sound waves, any electrons' heat and a film's interfaces are left out.", "known_error": "It usually reads low, and it failed its check on films. For about 55 bulk oxide glasses at room temperature, it gave a median 0.8 of the measured value, and 0.65 to 1.1 for eight in ten. About a quarter of those were measured as diffusivities, which we multiplied by our own heat capacities. For 19 oxide and nitride films the median was 0.8 too, but that range was 0.5 to 1.6, and it predicted the changes between one laboratory's films no better than assuming none. In–Zn and In–Ga–Zn oxides read 0.45 to 0.75, and no oxide of Hf or Zr could be checked. Other temperatures are nearly unchecked, and the cold values can be much lower still, as Si₃N₄'s was at 100 K.", "at_300_k_w_per_m_k": 0.925, "along_x_y_and_z_at_300_k_w_per_m_k": [0.925, 0.934, 0.915], "by_temperature_w_per_m_k": {"100 K": 0.505, "150 K": 0.683, "200 K": 0.799, "250 K": 0.874, "300 K": 0.925, "400 K": 0.984, "500 K": 1.02, "600 K": 1.03}}, "dielectric_response": {"method": "Perturbation theory in r²SCAN+rVV10 by our DFT code, on a shifted 2×2×2 mesh, with the ions' part from the harmonic modes at Γ. One soft mode can dominate that part in a cell.", "known_error": "These weren't themselves checked against measurements. In 356 oxide cells both constants were a median 2% above those of a method in VASP, whose static constant erred by about 25% against measured oxides. That one was 1.6 to 1.8 times too high for five of nine films with much La or Zr, and only 0.4 to 0.6 of the four highest measured constants, those of Nb₂O₅, SrTa₂O₆, LaLuO₃ and a bismuth borate.", "electronic_dielectric_constant": 4.03, "static_dielectric_constant": 20.3, "mean_born_charges_e": {"Hf": 4.72, "O": -2.48, "Y": 3.74}}, "notes_on_the_results": {"remarks": ["2 of the 6 melts showed Bragg peaks at first, and ended amorphous only when cooled again, faster."]}, "run_times": ["r²SCAN+rVV10 relaxation, perturbation theory with a field and Allen–Feldman sums in our DFT code (102 atoms): 653 s on 16 vCPUs (AMD EPYC)."]}